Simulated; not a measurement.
{"series": "Rh(CO)* → Rh* + CO* on MnP-type RhSi(011)", "what_changes": "the layer that covers the face", "about": "These values are gathered from the members' own records, and the series may have further members that aren't given here. A pair of members is compared in the methods that have both. The methods disagree on it if two put it in opposite orders, each by more than any stated margin, and it's otherwise too close to tell if one is within that margin. Signs are counted likewise. A percentage is null where the mean size is within the margin. Agreement between methods doesn't show that they're right.", "quantities": [{"quantity": "the top above the reactants, in eV", "methods_and_checks": ["Plane-wave PAW DFT. rev-vdW-DF2 made the structures and vibrations, from starts that learned potentials proposed, and r²SCAN+rVV10, optB88-vdW and RPBE are single points on those structures. optB88-vdW is close kin to rev-vdW-DF2, so their agreement shows little. RPBE has no dispersion, so it binds large fragments too weakly, to the slab and to each other. A star marks what is adsorbed. Energies are electronic, with no zero-point energy unless they say so. PET-MAD ran with D3 dispersion. A covered cell keeps its whole layer, and no barrier to getting through that is counted. Against 15 barriers of small molecules on Ru, Rh, Ir and NiAl, derived from measurements (three are those of functionals that match molecular beams, one of them RPBE), the mean absolute error was 0.41 eV (46% of the mean size) in rev-vdW-DF2, 0.50 (55%) in r²SCAN+rVV10, 0.35 (39%) in optB88-vdW and 0.16 (18%) in RPBE. On average rev-vdW-DF2 put the 7 from the gas 0.56 eV (77%) too low, the 5 splittings on the surface 0.29 eV (31%) too low and the 3 recombinations 0.28 eV (22%) too high. In rev-vdW-DF2, 29 differences between them of over 0.2 eV (0.87 on average) were 58% off, and 86% had the right sign. So rev-vdW-DF2 missed our pass mark (0.2 eV and 25%, with differences under 50% off and 85% right in sign). RPBE met it. Trends between faces are barely tested. No measured case had a halogen, a precursor or a large ligand, or was on Mo or a silicide. That check is of clean faces. Among spectators only two values were checked, water's binding among O on Ru and CO's barrier to burning among O on Rh (with 0.44 of a layer, against the measured 0.5), and the mean absolute error was 0.18 eV (20% of the mean size) in rev-vdW-DF2, 0.33 (37%) in r²SCAN+rVV10, 0.18 (21%) in optB88-vdW and 0.27 (30%) in RPBE. These are too few for a pass."], "members": [{"member": "none", "rev-vdW-DF2": 1.24, "r²SCAN+rVV10": 1.32, "optB88-vdW": 1.16, "RPBE": 1.08}, {"member": "Cl*, 4 in the cell, or 2.5 a nm²", "r²SCAN+rVV10": 1.55, "optB88-vdW": 1.32, "RPBE": 1.31}, {"member": "Si*, 24 in the cell, or 15.2 a nm²", "note": "Its own record lists doubts.", "rev-vdW-DF2": 0.97, "r²SCAN+rVV10": 1.1, "optB88-vdW": 1.0, "RPBE": 1.03}]}]}